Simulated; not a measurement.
{"formula": "C3H12B5NO10", "space_group": "P-1", "property": "electric field gradients and quadrupole couplings", "method": {"name": "r²SCAN+rVV10", "program": "dft", "known_error": "In our tests on 74 crystals, 83 quadrupole couplings of various elements lay typically 10% from the measured ones, and within 25% four times in five, though small ones can be far off."}, "notes": ["The gradients are for atoms at rest. Vzz is the tensor's principal value of largest size. A coupling is the size of eQVzz/h, for the isotope's tabulated quadrupole moment Q (Stone, IAEA, INDC(NDS)-0833, 2021). A site's number counts its element's sites in the structure's order.", "Our tests had no ²H, and no ¹⁴N in a molecule. Where water or a CH₃, NH₃ or NH₄ group turns, a measured coupling is an average, and can be far smaller.", "The remaining notes are on the crystal's structure and ground state.", "In a crystal of molecules, the gap in r²SCAN+rVV10 was typically 35 to 45% narrower than by G₀W₀ in our tests."], "values": {"sites": {"C1": {"Vzz_1e21_V_per_m2": 4.07, "asymmetry": 0.61}, "C2": {"Vzz_1e21_V_per_m2": 1.87, "asymmetry": 0.05}, "C3": {"Vzz_1e21_V_per_m2": 1.91, "asymmetry": 0.23}, "H1": {"Vzz_1e21_V_per_m2": 3.13, "asymmetry": 0.03, "isotope": "2H", "quadrupole_coupling_size_MHz": 0.216, "highest_NQR_line_MHz": 0.164}, "H2": {"Vzz_1e21_V_per_m2": 2.78, "asymmetry": 0.12, "isotope": "2H", "quadrupole_coupling_size_MHz": 0.192, "highest_NQR_line_MHz": 0.15}, "H3": {"Vzz_1e21_V_per_m2": 3.67, "asymmetry": 0.07, "isotope": "2H", "quadrupole_coupling_size_MHz": 0.254, "highest_NQR_line_MHz": 0.195}, "H4": {"Vzz_1e21_V_per_m2": 2.47, "asymmetry": 0.04, "isotope": "2H", "quadrupole_coupling_size_MHz": 0.17, "highest_NQR_line_MHz": 0.13}, "H5": {"Vzz_1e21_V_per_m2": 2.96, "asymmetry": 0.05, "isotope": "2H", "quadrupole_coupling_size_MHz": 0.205, "highest_NQR_line_MHz": 0.156}, "H6": {"Vzz_1e21_V_per_m2": 2.49, "asymmetry": 0.03, "isotope": "2H", "quadrupole_coupling_size_MHz": 0.172, "highest_NQR_line_MHz": 0.13}, "H7": {"Vzz_1e21_V_per_m2": 3.01, "asymmetry": 0.05, "isotope": "2H", "quadrupole_coupling_size_MHz": 0.208, "highest_NQR_line_MHz": 0.159}, "H8": {"Vzz_1e21_V_per_m2": 2.94, "asymmetry": 0.06, "isotope": "2H", "quadrupole_coupling_size_MHz": 0.203, "highest_NQR_line_MHz": 0.156}, "H9": {"Vzz_1e21_V_per_m2": 2.91, "asymmetry": 0.06, "isotope": "2H", "quadrupole_coupling_size_MHz": 0.201, "highest_NQR_line_MHz": 0.154}, "H10": {"Vzz_1e21_V_per_m2": 3.16, "asymmetry": 0.1, "isotope": "2H", "quadrupole_coupling_size_MHz": 0.219, "highest_NQR_line_MHz": 0.17}, "H11": {"Vzz_1e21_V_per_m2": 2.98, "asymmetry": 0.12, "isotope": "2H", "quadrupole_coupling_size_MHz": 0.206, "highest_NQR_line_MHz": 0.16}, "H12": {"Vzz_1e21_V_per_m2": 2.86, "asymmetry": 0.08, "isotope": "2H", "quadrupole_coupling_size_MHz": 0.198, "highest_NQR_line_MHz": 0.152}, "B1": {"Vzz_1e21_V_per_m2": 2.54, "asymmetry": 0.26, "Vzz_axis": "at 89° to its shortest bond (to O)", "isotope": "11B", "quadrupole_coupling_size_MHz": 2.49, "highest_NQR_line_MHz": 1.26}, "B2": {"Vzz_1e21_V_per_m2": 2.51, "asymmetry": 0.17, "Vzz_axis": "at 90° to its shortest bond (to O)", "isotope": "11B", "quadrupole_coupling_size_MHz": 2.46, "highest_NQR_line_MHz": 1.24}, "B3": {"Vzz_1e21_V_per_m2": -0.29, "asymmetry": 0.24, "Vzz_axis": "at 52° to its shortest bond (to O)", "isotope": "11B", "quadrupole_coupling_size_MHz": 0.286, "highest_NQR_line_MHz": 0.144}, "B4": {"Vzz_1e21_V_per_m2": 2.53, "asymmetry": 0.32, "Vzz_axis": "at 90° to its shortest bond (to O)", "isotope": "11B", "quadrupole_coupling_size_MHz": 2.48, "highest_NQR_line_MHz": 1.26}, "B5": {"Vzz_1e21_V_per_m2": 2.55, "asymmetry": 0.18, "Vzz_axis": "at 89° to its shortest bond (to O)", "isotope": "11B", "quadrupole_coupling_size_MHz": 2.5, "highest_NQR_line_MHz": 1.26}, "O1": {"Vzz_1e21_V_per_m2": 10.6, "asymmetry": 0.3, "isotope": "17O", "quadrupole_coupling_size_MHz": 6.53, "highest_NQR_line_MHz": 1.93}, "O2": {"Vzz_1e21_V_per_m2": 8.05, "asymmetry": 0.43, "isotope": "17O", "quadrupole_coupling_size_MHz": 4.98, "highest_NQR_line_MHz": 1.44}, "O3": {"Vzz_1e21_V_per_m2": 8.1, "asymmetry": 0.17, "isotope": "17O", "quadrupole_coupling_size_MHz": 5.01, "highest_NQR_line_MHz": 1.5}, "O4": {"Vzz_1e21_V_per_m2": 9.16, "asymmetry": 0.24, "isotope": "17O", "quadrupole_coupling_size_MHz": 5.67, "highest_NQR_line_MHz": 1.68}, "O5": {"Vzz_1e21_V_per_m2": 8.04, "asymmetry": 0.2, "isotope": "17O", "quadrupole_coupling_size_MHz": 4.97, "highest_NQR_line_MHz": 1.48}, "O6": {"Vzz_1e21_V_per_m2": 9.82, "asymmetry": 0.5, "isotope": "17O", "quadrupole_coupling_size_MHz": 6.08, "highest_NQR_line_MHz": 1.74}, "O7": {"Vzz_1e21_V_per_m2": 8.09, "asymmetry": 0.36, "isotope": "17O", "quadrupole_coupling_size_MHz": 5.01, "highest_NQR_line_MHz": 1.47}, "O8": {"Vzz_1e21_V_per_m2": 8.22, "asymmetry": 0.19, "isotope": "17O", "quadrupole_coupling_size_MHz": 5.09, "highest_NQR_line_MHz": 1.52}, "O9": {"Vzz_1e21_V_per_m2": 7.96, "asymmetry": 0.45, "isotope": "17O", "quadrupole_coupling_size_MHz": 4.93, "highest_NQR_line_MHz": 1.42}, "O10": {"Vzz_1e21_V_per_m2": 9.93, "asymmetry": 0.56, "isotope": "17O", "quadrupole_coupling_size_MHz": 6.15, "highest_NQR_line_MHz": 1.75}, "N": {"Vzz_1e21_V_per_m2": 2.22, "asymmetry": 0.54, "isotope": "14N", "quadrupole_coupling_size_MHz": 1.1, "highest_NQR_line_MHz": 0.972}}}, "structure": {"cell": {"a": 7.82, "b": 8.81, "c": 8.565, "alpha": 68.83, "beta": 88.58, "gamma": 75.36}, "sites": [["C", "2i", 0.1534, 0.1307, 0.303], ["C", "2i", 0.2313, 0.0234, 0.4771], ["C", "2i", 0.334, 0.0129, 0.3291], ["H", "2i", 0.032, 0.3826, 0.2732], ["H", "2i", 0.0446, 0.1055, 0.2493], ["H", "2i", 0.1342, 0.5815, 0.4947], ["H", "2i", 0.1541, 0.3611, 0.1172], ["H", "2i", 0.1755, 0.9201, 0.5461], ["H", "2i", 0.2501, 0.3298, 0.3031], ["H", "2i", 0.2473, 0.7414, 0.032], ["H", "2i", 0.2751, 0.0861, 0.5503], ["H", "2i", 0.3466, 0.9022, 0.2984], ["H", "2i", 0.4125, 0.3944, 0.5065], ["H", "2i", 0.4449, 0.876, 0.0445], ["H", "2i", 0.4449, 0.0693, 0.3041], ["B", "2i", 0.0285, 0.2742, 0.6961], ["B", "2i", 0.2519, 0.0698, 0.8999], ["B", "2i", 0.2701, 0.3667, 0.7904], ["B", "2i", 0.2787, 0.5739, 0.9257], ["B", "2i", 0.4603, 0.5679, 0.6994], ["O", "2i", 0.1124, 0.6953, 0.4108], ["O", "2i", 0.0884, 0.1142, 0.8161], ["O", "2i", 0.1157, 0.3957, 0.6788], ["O", "2i", 0.2085, 0.6403, 0.0403], ["O", "2i", 0.2138, 0.4493, 0.9108], ["O", "2i", 0.3212, 0.9054, 0.9982], ["O", "2i", 0.3459, 0.1859, 0.8807], ["O", "2i", 0.4014, 0.4402, 0.6849], ["O", "2i", 0.4065, 0.6316, 0.8233], ["O", "2i", 0.4269, 0.3595, 0.4087], ["N", "2i", 0.1455, 0.3112, 0.2462]], "relaxed_in": "r²SCAN+rVV10", "starting_structure": "a measured one from the Crystallography Open Database"}, "ground_state": {"method": "r²SCAN+rVV10", "program": "dft", "energy_above_hull_meV_per_atom": 64, "magnetic_order": "none"}, "notes_on_the_results": {"notes": ["By Löwdin's projections, B1's p orbital along the axis of Vzz holds 0.52 electrons, and the two across it 0.60 each on average; B4's p orbital along the axis of Vzz holds 0.54 electrons, and the two across it 0.61 each on average; B5's p orbital along the axis of Vzz holds 0.52 electrons, and the two across it 0.60 each on average. These counts move charge from anions to cations, so they compare only between sites with like neighbours, and to about 0.03 electron. In our tests an imbalance of under 0.2 electron followed the gradient poorly.", "The remaining notes are on the crystal's structure and ground state.", "Its volume ends 5% smaller than in the measured structure from which it began. The calculation leaves out thermal and zero-point expansion."]}, "run_times": {"this_property": ["r²SCAN+rVV10 single point with electric field gradients (62 atoms, 80 k-points): 31 s on 16 vCPUs (Intel Xeon).", "r²SCAN+rVV10 single point (62 atoms, 80 k-points): 55 s on 16 vCPUs (Intel Xeon).", "Together these used 23 vCPU-minutes."]}}